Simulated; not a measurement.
{"formula": "V3C2", "space_group": "R-3c", "property": "relaxed structure and formation energy", "method": {"name": "r²SCAN", "program": "dft", "known_error": "On alloys and other crystals with few anions or none in our tests, it missed measured formation enthalpies by 0.05 eV per atom and volumes by 1.5% on average. Its competing phases and elements may have used any of our builds. Put on one zero, their energies agreed within 0.13 meV per atom in nine of ten, but about one magnetic run in fifty ended in another state."}, "notes": ["A learned potential took the relaxation's first steps, and DFT finished it. No distortion of lower symmetry was looked for, except any that an order of spins or orbitals brings, so the crystal may be unstable against one.", "The hull is built from a list of measured and predicted phases of these elements, in the same method. Most of those were relaxed by a learned potential and then loosely by DFT, which in a few left the potential's cell as it was.", "In our tests the cohesive energies of 22 transition metals missed by 0.4 eV per atom on average, and a compound carries its elements' errors in proportion.", "The states at the Fermi level are averaged over about 0.1 eV.", "The formation energy is relative to bcc V and graphite."], "structure": {"cell": {"a": 5.06, "c": 13.755}, "sites": [["V", "18e", 0.321, 0, 0.25], ["C", "12c", 0, 0, 0.157]], "relaxed_in": "r²SCAN", "before_relaxation": {"source": "a calculated one from the Alexandria database", "space_group": "R-3c", "cell": {"a": 5.085, "c": 13.839}, "sites": [["V", "18e", 0.3208, 0, 0.25], ["C", "12c", 0, 0, 0.1574]]}}, "values": {"formation_energy_eV_per_atom": -0.568, "energy_above_hull_meV_per_atom": 53, "cohesive_energy_eV_per_atom": 6.42, "band_gap_eV": 0.0, "states_at_fermi_level_per_eV_per_atom": 0.71, "unenhanced_sommerfeld_coefficient_mJ_per_K2_per_mol_of_atoms": 1.67, "density_g_per_cm3": 5.78, "volume_Å3_per_atom": 10.17, "magnetic_order": "none", "dimensions_of_bonding": 3, "is_polar": false, "nearest_neighbours_Å": {"V–C": 1.99}, "neighbours": {"V": "4 C (2 at 1.99 and 2 at 2.07 Å) and 12 V (4 at 2.81, 4 at 2.87 and 4 at 2.98 Å)", "C": "6 V (3 at 1.99 and 3 at 2.07 Å)"}, "lowest_mixture_of_other_formulas": [{"formula": "V6C5", "space_group": "P3_112", "share_of_atoms": 0.55, "formation_energy_eV_per_atom": -0.662, "structure_is_from": "the Materials Project"}, {"formula": "V2C", "space_group": "Pnma", "share_of_atoms": 0.45, "formation_energy_eV_per_atom": -0.572, "structure_is_by_analogy": true}], "energy_above_that_mixture_meV_per_atom": 53}, "notes_on_the_results": {"notes": ["Through its 4 C, V shares edges with 4 V, and corners with 12 V (V–C–V 90 to 172°).", "Another structure of this formula, one built by analogy with a form of Cr₃C₂, in space group Cmcm, lies 26 meV per atom below the crystal. That structure has a formation energy of −0.594 eV per atom and 9.7 Å³ per atom, and is listed with 10 atoms in its primitive cell. On its own mesh of k-points, that structure's gap is zero in r²SCAN.", "The V₂C in the mixture lies 9 meV per atom below a measured form, which is in space group Pbcn (COD 1533881).", "No lower state came from starting with parallel or opposed spins."]}, "run_times": {"relaxation_and_ground_state": ["The learned potential PET-OMat, first guess at the structure, which DFT may not use (10 atoms): 7 s on 4 vCPUs (Intel Xeon).", "r²SCAN single point, 9 runs (10 atoms): from 6 s (7×7×7 k-mesh, light settings) to 15 s (1,024 k-points) on 4 vCPUs (AMD EPYC), summing to 92 s.", "r²SCAN single point, 4 runs (spin-polarised, light settings): from 10 s to 16 s (both of those: 10 atoms, 7×7×7 k-mesh) on 16 vCPUs (AMD EPYC), summing to 51 s.", "r²SCAN relaxation (10 atoms, 432 k-points, 7 steps): 9 s on 16 vCPUs (AMD EPYC).", "r²SCAN single point with band energies (10 atoms, 448 k-points, bands at 247 k-points): 7 s on 16 vCPUs (AMD EPYC).", "Together these used 24 vCPU-minutes."]}}